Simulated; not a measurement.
{"property": "adsorption energy", "adsorbate": "NH3", "adsorbate_name": "ammonia", "adsorbate_formula": "H3N", "surface": "bare wurtzite ZnO(10-10)", "series": ["Adsorption of the hydrides of C, N, O and F on bare wurtzite ZnO(10-10), changing the element", "Adsorption of the hydrides of group 15 on bare wurtzite ZnO(10-10), changing the element", "Adsorption of NHx on bare wurtzite ZnO(10-10), changing the number of H", "Adsorption of NH3 on the bare nonpolar faces of hexagonal semiconductors, changing the compound", "Adsorption of NH3 on bare oxides, changing the oxide", "Adsorption of NH3 on wurtzite ZnO(10-10), changing how the surface is ended"], "definition": "The energy of the slab with one adsorbate, less those of the relaxed clean slab and the free adsorbate, so that a negative one means binding. It has no zero-point, thermal or spin–orbit term.", "method": "Plane-wave PAW DFT, with a dipole correction and Gaussian smearing of 0.01 eV, extrapolated to none. r²SCAN+rVV10 relaxed the slabs at a cutoff of 570 eV with the Γ point. rev-vdW-DF2, RPBE-D3, HSE06-D3 and ωB97M-V are self-consistent single points on those structures, at 510 eV (570 for ωB97M-V). D3 is the dftd3 library's, with zero damping for RPBE and Becke–Johnson damping for HSE06. The free adsorbate is in a box, at Γ. The DFT code's cutoffs are the middle of a smooth edge, and its single points have its search for lower electronic states. The slab's runs have no spin, and that with the adsorbate was tested for a magnetic state.", "slab": "The slab was cut from the bulk crystal, with 4 bilayers, of which the lowest 2 are held. Its back is bare and relaxed. Its cell has 64 Zn and 64 O, and one adsorbate on one side, which is 0.75 per nm².", "search": "The learned potential PET-MAD with D3 proposed poses from 80 starts and 48 further moves. DFT took a few steps in 1 trial, and went on to relax 1. The search was for the whole molecule, and didn't look for its reactions, whose products may lie much lower. Starts were put in contact, so a barrier may lie between the gas and a structure here.", "known_errors": "Against 25 measured energies of small molecules on bare MgO, TiO₂ and ZnO, r²SCAN+rVV10 passed our check. It missed them by 0.12 eV on average (20% of their mean), always binding too strongly, and changes between like cases by 0.08 eV (23%). The other methods' errors in the energies were 9% in rev-vdW-DF2, 17% in RPBE-D3, 24% in HSE06-D3 and 19% in ωB97M-V. In 76 adsorptions of molecules on silicon and, less often, its oxide and nitride, mostly weak ones, the mean differences from our values corrected to CCSD(T) were 8% (0.05 eV) for r²SCAN+rVV10, 10% for rev-vdW-DF2, 12% for ωB97M-V, 15% for RPBE-D3 and 17% for HSE06-D3. In 70 random cases, two searches that were at least as thorough as this one differed by over 0.05 eV in five (by up to 1.2 eV, or about 50%), and in a sixth only one of them found a minimum with the molecule whole. So a lower structure is missed in a few per cent or more. In 25 cases, 1.3 to 2 times the area moved the energy by 0.02 eV on average (1%), and 0.19 at most. In 27 cases on nine crystalline faces, a slab half as thick again moved it by 0.01 eV on average (1%) and 0.08 at most, but on rutile TiO₂(110) the thickness moved it by up to 0.3 eV (12%).", "adsorption_energy_eV": {"r²SCAN+rVV10": -1.46, "rev-vdW-DF2": -1.35, "RPBE-D3": -1.39, "HSE06-D3": -1.4, "ωB97M-V": -1.41}, "agreement": "The 5 functionals agree on the sign. They span 0.11 eV, or 8% of r²SCAN+rVV10's value.", "log10_of_the_desorption_rate_per_s": {"about": "Only an estimate, which takes the binding energy for the barrier. Its prefactor of 1e15 per second is assumed, and could be off by two or three powers of ten. Each 0.1 eV of error in the energy is about another, and r²SCAN+rVV10 mostly binds too strongly, so the true rate is probably higher, and may lie outside the range. A reaction may come first.", "150 °C": {"r²SCAN+rVV10": -2, "range_over_the_functionals": [-2, -1]}, "300 °C": {"r²SCAN+rVV10": 2, "range_over_the_functionals": [2, 3]}}, "in_r²SCAN+rVV10": {"geometry": {"about": "A bond here is a distance within 0.4 Å of the sum of two covalent radii, or 0.3 Å with H.", "binding": "Its N is bonded to 1 Zn of the surface. It donates 1 hydrogen bond.", "bonds_to_the_surface": {"adsorbate N (which had bonds to 3 H) to surface Zn (which had bonds to 3 O)": {"ang": [2.04], "bond_index_ICOBI": [0.27]}}, "hydrogen_bonds_ang": [{"adsorbate N–H···O": 1.8}], "height_of_its_lowest_N_over_the_outermost_O_ang": 1.73, "its_most_changed_bonds_free_and_adsorbed_ang": {"N–H": [[1.013, 1.039], [1.013, 1.014], [1.013, 1.014]]}, "angles_free_and_adsorbed_deg": {"at its bonded N": [[106.4, 106.5, 106.5], [107.2, 108.6, 108.7]]}, "largest_move_in_the_slab_but_for_H_ang": {"Zn": 0.4}, "shortest_distance_to_its_periodic_images_ang": 9.39}, "parts_of_the_energy_eV": {"straining_the_slab": 0.3, "straining_the_adsorbate": 0.02, "joining_the_two_in_those_shapes": -1.78}, "rVV10's_term_within_the_whole_eV": -0.13, "bader_charges_e": {"net_on_the_adsorbate's_atoms": 0.12, "at_its_closest_bonds_before_and_after": {"adsorbate N (which had bonds to 3 H)": [-1.05, -1.16], "surface Zn (which had bonds to 3 O)": [1.25, 1.27]}}, "dipole_of_the_free_adsorbate_debye": 1.5, "shift_of_the_vacuum_level_on_adsorption_eV": -0.67, "vibrations": {"about": "Harmonic and unscaled. The slab is fixed but for atoms bonded to the adsorbate (unless 6.5 or more times as heavy as their partner), so some modes are partly the slab's. The zero-point change is with all of it fixed. The adsorbed list has only modes with over 12% of their kinetic energy on the adsorbate. Modes against the surface are rough, and those under 100 cm⁻¹ aren't listed.", "free_per_cm": [3594, 3594, 3467, 1668, 1667, 1039], "adsorbed_per_cm": [3579, 3508, 3072, 1676, 1635, 1250, 725, 606, 387, 276, 195, 137], "change_of_zero_point_energy_on_adsorption_eV": 0.12}, "structure": {"about": "In Å, from the slab's nearest atom, with z along the outward normal.", "cell_ang": [[12.903, 0.0, 0.0], [0.0, 10.392, 0.0], [0.0, 0.0, 26.0]], "adsorbate": ["N 0.01 2.17 1.72", "H -0.80 2.29 2.32", "H 0.01 1.20 1.34", "H 0.83 2.28 2.30"], "nearest_atoms_of_the_slab": ["O 0.00 0.00 0.00", "Zn 0.00 3.32 0.03", "Zn 1.61 0.64 -0.88", "Zn -1.61 0.64 -0.88", "O 1.59 2.60 -0.96", "O -1.59 2.60 -0.96", "Zn 0.00 -1.81 -0.38", "O 0.00 5.19 -0.01", "O 3.21 0.02 -0.01", "O -3.21 0.02 -0.01", "Zn 3.21 3.41 -0.40", "Zn -3.21 3.41 -0.40"]}}, "orbital_levels_from_the_vacuum_eV": {"about": "A thin slab's edges differ from a thick crystal's, and may be those of either face. An empty level within 1.2 eV of the vacuum is left out.", "r²SCAN+rVV10": {"clean_slab_over_the_whole_zone": {"highest_filled": -5.9, "lowest_empty": -4.64}, "free_adsorbate": {"highest_filled": -6.49}, "with_the_adsorbate_on_the_mesh": {"highest_filled": -5.24, "lowest_empty": -3.96, "shares_of_those_on_the_adsorbate": [0.0, 0.01]}}, "HSE06": {"clean_slab_over_the_whole_zone": {"highest_filled": -6.7, "lowest_empty": -4.16}, "free_adsorbate": {"highest_filled": -7.36}, "with_the_adsorbate_on_the_mesh": {"highest_filled": -6.05, "lowest_empty": -3.49, "shares_of_those_on_the_adsorbate": [0.0, 0.01]}}}, "runs_below": "They are those on the slab with its adsorbate, and any that ran out of memory. The references' had like inputs, and are left out with their warnings. The first steps were stopped after six on purpose, which the DFT code can call a failure.", "run_times": ["search for poses with the learned potential PET-MAD-S 1.6.0 and D3 (132 atoms): 678 s on 16 vCPUs (AMD EPYC).", "r²SCAN+rVV10 first steps from several poses in the DFT code (132 atoms): 181 s on 8 vCPUs (Intel Xeon).", "r²SCAN+rVV10 relaxation (132 atoms): 52 s on 8 vCPUs (AMD EPYC).", "r²SCAN+rVV10 forces at displaced structures, for vibrations, in the DFT code (132 atoms): 829 s on 8 vCPUs (AMD EPYC).", "r²SCAN+rVV10 single point (132 atoms): 282 s on 8 vCPUs (AMD EPYC).", "rev-vdW-DF2 and RPBE single points (132 atoms): 59 s on 8 vCPUs (AMD EPYC).", "HSE06 single point (132 atoms): 17 s on one H200.", "ωB97M-V single point (132 atoms): 18 s on one H200."]}